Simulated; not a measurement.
{"formula": "Rb2Ce2MgSe6", "space_group": "C2/m", "property": "Bader charges", "method": {"name": "r²SCAN+rVV10, with Bader's analysis of the density", "program": "our DFT code", "known_error": "In our tests on over 100 crystals, our DFT code's and VASP's mean charges of an element differed by 0.01 e in the median, and by about 0.3 e at most, in perchlorates, where our DFT code's match a calculation with all the electrons."}, "notes": ["A Bader charge is not an oxidation state: in a salt it's usually smaller, and in an alloy it also counts how the atoms share the space.", "Our own script averages the atoms' charges, and gives any maximum of the density on a bond between two like atoms of a non-metal or metalloid to those atoms.", "The remaining notes are on the crystal's structure and ground state.", "r²SCAN leaves the 4f electron of trivalent Ce at the Fermi level, which can make an insulator a metal. A partly filled 4f shell has several states in r²SCAN, and a calculation can end in one that is up to 0.1 eV per atom above the lowest.", "The gap in r²SCAN+rVV10 is typically 20 to 30% too narrow, by our tests."], "caution": "The crystal's structure or ground state is in some doubt; see the notes after the results.", "structure": {"cell": {"a": 7.175, "b": 12.385, "c": 8.367, "beta": 106.47}, "sites": [["Rb", "4g", 0, 0.1661, 0], ["Ce", "4h", 0, 0.3335, 0.5], ["Mg", "2c", 0, 0, 0.5], ["Se", "4i", 0.2636, 0, 0.3103], ["Se", "8j", 0.2286, 0.1647, 0.6915]], "relaxed_in": "r²SCAN+rVV10", "starting_structure": "a calculated one from the Alexandria database"}, "values": {"mean_charges_e": {"Rb": 0.81, "Ce": 1.86, "Mg": 1.69, "Se": -1.17}, "mean_basin_volumes_Å3": {"Rb": 29.4, "Ce": 19.4, "Mg": 6.5, "Se": 39.4}}, "ground_state": {"method": "r²SCAN+rVV10", "program": "our DFT code", "energy_above_hull_meV_per_atom": 68, "magnetic_order": "none"}, "notes_on_the_results": {"notes": ["The basins leave out 4% of the cell, where the density is under 0.001 electrons per bohr³.", "The remaining notes are on the crystal's structure and ground state.", "Its Ce comes out tetravalent, with no moment, which is doubtful in a compound without N, O, F or Cl: in our tests Ce was trivalent in all 30 such compounds that had a gap and a measured structure, though most of their formulas ask for that. So the real crystal, if it exists, may have moments on Ce, and then a narrower gap or none, whatever the method's usual error."]}, "run_times": {"this_property": ["Our DFT code, r²SCAN+rVV10 single point with Bader charges (11 atoms, 108 k-points): 33 s on 16 vCPUs (Intel Xeon)."]}}